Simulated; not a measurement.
{"formula": "MoTe2O7", "space_group": "P2_1/c", "property": "large polarons", "method": {"name": "r²SCAN, by Fröhlich's model and Feynman's solution of it, from the band masses, the Born charges and the vibrations at Γ", "program": "dft", "known_error": "In our tests on six simple semiconductors and halides, the electrons' coupling lay within 20% of the value that follows from measurements in five (listed by Devreese, arXiv:cond-mat/0004497) and was half of it in CuCl (whose measured phonon we took from memory), and holes, edges of d or f bands and compounds of Pb, Bi or Po weren't tested."}, "notes": ["Spin–orbit coupling is left out. Where an edge is made of the levels of Te, other than s levels, it can change that carrier's mass severalfold, and the other values change with the mass.", "Masses are in electron masses, at the polar phonons' energy from each band edge, and α is the Fröhlich coupling. The model leaves out short-range forces, which can trap a carrier whatever its α.", "Here k is in the reciprocal vectors of the cell that is given.", "The remaining notes are on the crystal's structure and ground state.", "In a wide-gap oxide of Ti, V, Nb, Ta, Mo or W, the gap in r²SCAN is typically 0 to 15% below the measured edge of absorption, by our tests."], "structure": {"cell": {"a": 4.32, "b": 8.768, "c": 15.916, "beta": 95.76}, "sites": [["Mo", "4e", 0.1236, 0.1348, 0.0679], ["Te", "4e", 0.1597, 0.5379, 0.7747], ["Te", "4e", 0.3007, 0.7008, 0.1096], ["O", "4e", 0.0302, 0.6053, 0.55], ["O", "4e", 0.0333, 0.1742, 0.5635], ["O", "4e", 0.0604, 0.1016, 0.1845], ["O", "4e", 0.0939, 0.1461, 0.356], ["O", "4e", 0.4212, 0.6579, 0.6945], ["O", "4e", 0.4267, 0.5256, 0.1898], ["O", "4e", 0.4808, 0.6267, 0.4322]], "relaxed_in": "r²SCAN", "starting_structure": "a measured one from the Crystallography Open Database"}, "values": {"electron_frohlich_coupling": 4.9, "electron_polaron_binding_meV": 306, "electron_polaron_mass_m_e": null, "hole_frohlich_coupling": null, "hole_polaron_binding_meV": null, "hole_polaron_mass_m_e": null, "mean_longitudinal_polar_phonon_meV": 58}, "ground_state": {"method": "r²SCAN", "program": "dft", "energy_above_hull_meV_per_atom": 0, "magnetic_order": "none"}, "notes_on_the_results": {"notes": ["ε∞ is 4.39 and ε₀ is 16.1, and 1/ε∞ − 1/ε₀, as a mean over directions, is 0.160. The longitudinal polar modes that screen most lie between 22 and 112 meV. One mean stands for them only roughly.", "Electrons, at a point near k = (0.41, 0, 0.03): the conductivity mass is 3.5, and α uses ⟨√m⟩² = 3.8. Summed over the polar modes, α is 4.90, and with a mean phonon of 58 meV the length √(ħ/2mω) is 4.2 Å. The polaron is bound by 306 meV, and its mass is 23. With the band's anisotropy, the coupling adds to the polaron's mass, to first order, as α = 7.08 would in a round band. By direction and band, the masses run from about 1.1 to 17 or more, so one mass stands for them only roughly. The polaron's mass counts as no value, since at so strong a coupling it rises steeply with any error in α, and the carrier may trap itself.", "Holes, at a point near k = (0, 0.17, 0): the conductivity mass is 5.8, and α uses ⟨√m⟩² = 5.6. Summed over the polar modes, α is 6.10, and with a mean phonon of 58 meV the length √(ħ/2mω) is 3.4 Å. The polaron is bound by 397 meV, and its mass is 50. With the band's anisotropy, the coupling adds to the polaron's mass, to first order, as α = 6.86 would in a round band. By direction and band, the masses run from about 2.7 to 16 or more, so one mass stands for them only roughly. The polaron's binding and mass are unsure, since so strongly coupled a carrier may well trap itself and hop, which a large polaron's model doesn't describe. None of these numbers for the holes counts as a value, since in some directions their band turns back short of the energy at which its mass is fitted, so that the fitted masses jump from one direction to the next.", "Each band within 0.12 eV of an edge is calculated out to 0.4 Å⁻¹ from it, and interpolated smoothly between the calculated directions. The conductivity mass is from the carriers' mean squared speed in those bands, by Boltzmann's weights. Their kT is set to two fifths of the phonons' energy, so that a parabolic band's current would be carried at that energy.", "For the coupling and the range of masses, a band is taken as a parabola in each direction, which understates α and the polaron's mass where it flattens further out. Where it doesn't reach the phonons' energy, the parabola is fitted where it comes nearest to that, and is rough. In the coupling, a split-off band counts by its Boltzmann factor at 300 K, or is left out if it's over 0.04 eV away and flat in some direction. A polaron's mass is the conductivity mass times the factor that Feynman's whole solution gives for the ellipsoid that best fits its band."]}, "run_times": {"this_property": ["r²SCAN DFPT Γ-point phonons, permittivity and Born charges with their ground state (40 atoms, 16 k-points, further k-points of its own for the field's response): 2.9 min on 16 vCPUs (AMD EPYC).", "r²SCAN single point with band energies, 2 runs (40 atoms, 16 k-points, bands at 197 k-points): 48 to 68 s each on 16 vCPUs (AMD EPYC).", "r²SCAN single point with band energies, 2 runs (40 atoms, 16 k-points, bands at 1 k-point): 19 s each on 4 vCPUs (AMD EPYC).", "Together these used 80 vCPU-minutes."]}}